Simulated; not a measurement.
{"formula": "NiFeSe4", "space_group": "P2_1/c", "property": "magnetic ground state among collinear orders", "method": {"name": "r²SCAN", "program": "dft", "known_error": "On insulators without a U in our tests, it told rightly whether a magnet has a net moment or is an antiferromagnet in 124 of 135, missed measured ordered moments by 0.4 μB on average, and gave an order to 9 of 22 that really have none. Its competing phases and elements may have used one too. Put on one zero, their energies agreed within 0.13 meV per atom in nine of ten, but about one magnetic run in fifty ended in another state."}, "notes": ["The moments are spins alone, and a site's is that within a sphere whose radius is about 0.4 of its atom's shortest bond.", "A label such as Se2 counts that element's sites, in the structure's order.", "r²SCAN's large moments can open a gap in a chalcogenide or pnictide of Fe, Co or Ni that is really a metal, as FeSe is, though a real gap may also be over twice as wide."], "caution": "Some of these results are doubtful; see the notes after them.", "structure": {"cell": {"a": 5.92, "b": 5.901, "c": 5.89, "beta": 90.31}, "sites": [["Ni", "2a", 0, 0, 0], ["Fe", "2d", 0.5, 0, 0.5], ["Se", "4e", 0.1261, 0.1128, 0.3874], ["Se", "4e", 0.391, 0.6248, 0.3744]], "relaxed_in": "r²SCAN", "starting_structure": "a calculated one from the Alexandria database"}, "values": {"magnetic_order": "antiferromagnetic", "kind_of_order_is_decided_in_this_method": true, "net_moment_μB_per_formula_unit": 0.0, "site_moments_μB": {"Ni": [1.16, -1.16], "Se2": [0.05, -0.05]}, "list_of_orders": [{"order": "the ground state's order (spins opposed in all of the Ni–Ni pairs at 4.16 Å and none at 5.92 Å)", "energy_meV_per_magnetic_atom": -77}, {"order": "spins opposed in half of the Fe–Ni pairs at 4.16 Å, half of the Ni–Ni pairs at 4.16 Å and none at 5.92 Å (0.2 μB on Fe)", "energy_meV_per_magnetic_atom": -21}, {"order": "spins opposed in none of the Fe–Ni pairs at 4.16 Å, half of the Ni–Ni pairs at 4.16 Å and none at 5.92 Å (0.2 μB on Fe)", "energy_meV_per_magnetic_atom": -18.1}, {"order": "parallel spins (0.4 μB on Fe)", "energy_meV_per_magnetic_atom": 0}, {"order": "Fe opposed to Ni (spins opposed in all of the Fe–Ni pairs at 4.16 Å, none of the Ni–Ni pairs at 4.16 Å and none at 5.92 Å) (1.7 μB on Fe)", "energy_meV_per_magnetic_atom": 279}]}, "ground_state": {"method": "r²SCAN", "program": "dft", "energy_above_hull_meV_per_atom": 20}, "notes_on_the_results": {"notes": ["By their coarse meshes of k-points, the list's energies can be several meV off.", "Spins are opposed in all of the Ni–Ni pairs at 4.17 Å and in none at 5.90 Å. The spins form alternating (010) layers, 3.0 Å apart.", "This is the lowest state found from 28 collinear starts. The list's distances and energies, per Ni, are from rougher runs with fewer k-points, on the structure relaxed from parallel spins. With the two compared states relaxed and with the full k-points, this state lies 79 meV per Ni below parallel spins. The list leaves out further states, from −1.5 up. In the list, the states at 0 and +279 are metals."]}}